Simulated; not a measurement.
{"material": "amorphous Co₄₅Fe₂₈B₂₂Sc₅", "nominal_atomic_percent": {"B": 22.0, "Co": 45.0, "Fe": 28.0, "Sc": 5.0}, "how_its_cells_were_made": "The learned potential PET-OMat-S 1.0 cooled 4 melts of about 100 atoms (starting temperature 2500 to 2900 K) at 69 to 80 K/ps, with its pressure corrected to DFT's, to 45% of their starting temperature, and then to 300 K in a few ps. VASP, in r²SCAN at one k-point, with collinear spin from a ferromagnetic start, then relaxed each glass's atoms and volume at 0 K. So fast a quench leaves more disorder than a real glass has, and the composition may really crystallise or unmix.", "cell": "Number 1 of 4. One cell's values scatter about the glass's.", "atoms_in_the_cell": {"B": 22, "Co": 45, "Fe": 28, "Sc": 5}, "structure": {"method": "A learned potential's quench, relaxed in r²SCAN by VASP.", "cubic_cell_side_angstrom": 10.136, "positions_angstrom": {"B": [[6.2, 10.1, 4.13], [9.29, 0.78, 8.78], [2.68, 6.66, 2.44], [6.45, 1.7, 9.01], [1.6, 3.64, 4.88], [9.17, 7.89, 3.02], [9.68, 3.7, 7.68], [3.58, 7.03, 3.93], [5.38, 6.36, 0.74], [6.19, 7.91, 8.31], [8.15, 6.07, 6.04], [10.03, 7.82, 7.85], [5.27, 3.16, 5.45], [0.86, 0.7, 7.78], [8.13, 2.37, 1.33], [6.31, 3.51, 8.84], [3.35, 4.03, 8.44], [8.42, 4.06, 0.88], [5.11, 6.73, 9.12], [2.52, 5.14, 9.66], [2.21, 8.74, 10.03], [3.84, 1.21, 0.34]], "Co": [[8.87, 7.83, 9.57], [4.95, 1.08, 5.2], [6.01, 8.3, 0.12], [9.42, 0.79, 5.19], [6.83, 1.41, 2.53], [2.37, 5.34, 4.04], [0.76, 2.58, 6.45], [4.58, 2.49, 9.11], [3.47, 6.04, 8.08], [4.71, 4.81, 9.82], [7.93, 7.77, 7.24], [1.7, 8.78, 7.59], [8.13, 9.59, 3.63], [8.69, 5.9, 4.0], [4.47, 8.93, 4.29], [0.62, 7.95, 1.23], [1.23, 0.06, 5.87], [2.16, 3.3, 2.43], [3.77, 8.32, 8.55], [1.04, 1.93, 4.06], [3.97, 9.39, 0.73], [7.18, 1.94, 4.78], [10.13, 2.93, 1.3], [2.7, 8.66, 2.54], [1.42, 4.49, 8.01], [5.89, 0.82, 0.51], [4.28, 2.77, 1.51], [6.11, 6.33, 6.94], [0.44, 9.42, 3.51], [0.44, 9.5, 9.43], [10.0, 4.57, 9.74], [2.6, 0.53, 9.08], [7.57, 7.56, 1.81], [4.77, 5.22, 4.66], [6.44, 3.39, 0.81], [6.1, 9.3, 2.29], [8.68, 1.83, 7.14], [9.44, 9.58, 7.27], [3.52, 9.59, 6.45], [5.63, 8.88, 6.67], [2.1, 8.16, 4.94], [8.06, 3.72, 2.87], [2.89, 4.51, 6.22], [0.76, 6.89, 3.4], [6.97, 4.6, 5.07]], "Fe": [[2.47, 3.12, 0.04], [9.27, 5.95, 1.59], [4.87, 7.37, 2.37], [2.72, 0.41, 4.21], [4.08, 5.01, 2.19], [8.23, 2.67, 9.33], [0.23, 4.35, 3.29], [9.6, 7.93, 5.41], [7.73, 4.21, 7.26], [9.18, 1.55, 3.04], [0.56, 2.26, 9.04], [5.11, 4.3, 7.23], [3.33, 6.93, 0.44], [1.53, 6.68, 6.7], [7.44, 9.97, 5.94], [9.39, 5.9, 7.75], [0.17, 5.06, 5.73], [1.51, 5.32, 1.35], [4.41, 0.74, 2.63], [7.36, 9.96, 8.5], [1.21, 6.88, 9.28], [9.05, 3.24, 5.1], [4.0, 7.08, 6.04], [5.71, 3.29, 3.36], [4.97, 0.16, 8.54], [6.28, 2.13, 7.03], [6.59, 5.48, 2.39], [3.52, 2.97, 4.22]], "Sc": [[7.32, 5.73, 9.53], [8.53, 9.99, 0.95], [3.15, 2.0, 6.95], [1.54, 0.7, 1.42], [6.67, 7.49, 4.54]]}}, "density": {"method": "The volume that VASP's r²SCAN gave after the learned potential's quench.", "known_error": "Against 31 measured amorphous metals it was 3% high on average, and its root-mean-square error in a change was 9%.", "g_per_cm3": 7.46}}